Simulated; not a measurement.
{"formula": "ZnCrVO4", "space_group": "Imma", "property": "surface energy and band edges", "of": {"face": "(0 1 1)", "termination": "half a plane of V, with Zn at 0.61 Å beneath it as cut"}, "method": {"name": "r²SCAN+U (U = 1 eV on Cr and 1 eV on V) on a slab", "program": "dft"}, "notes": ["The cut leaves half of one plane on each side, and a face that ends in a whole plane can have very different values.", "The cut breaks 9.9 V–O (2.00 to 2.04 Å) and 6.6 Zn–O (1.96 Å) bonds per nm², for the two new faces together.", "In the slab, the orbitals that have a U started from the crystal's own filling. The free atoms were slightly shaken. The outer ions' other fillings weren't searched, and one may lie lower.", "The slab is bare and stoichiometric. A learned potential (PET-OMat) chose its cut and starting positions, from which r²SCAN+U relaxed it.", "The remaining notes are on the crystal's structure and ground state.", "In our tests on oxides, the gap in r²SCAN with a U missed measured ones by 0.5 eV on average, and was about as often too wide as too narrow.", "r²SCAN+U can choose the wrong magnetic order, or give one to a crystal that really has none."], "caution": "Some of these results are doubtful; see the notes after them.", "structure": {"cell": {"a": 5.93, "b": 5.894, "c": 8.392}, "sites": [["Zn", "4e", 0, 0.25, 0.6239], ["Cr", "4c", 0.25, 0.25, 0.25], ["V", "4a", 0, 0, 0], ["O", "8h", 0, 0.0234, 0.2421], ["O", "8i", 0.2299, 0.25, 0.0118]], "relaxed_in": "r²SCAN+U (U = 1 eV on Cr and 1 eV on V)", "starting_structure": "a calculated one from the Alexandria database", "slab": {"atoms": 84, "thickness_A": 14.5, "surface_cell": {"a": 5.92, "b": 10.26, "gamma": 90.1}}}, "values": {"surface_energy_J_per_m2": null, "ionisation_energy_eV": null, "electron_affinity_eV": null}, "ground_state": {"method": "r²SCAN+U", "program": "dft", "energy_above_hull_meV_per_atom": 5, "magnetic_order": "ferrimagnetic"}, "notes_on_the_results": {"notes": ["The slab, or the cell that it's set against, may not have kept the crystal's state of spins and orbitals. So its figures are unreliable, and none is given as a value."], "on_the_method": {"known_error": "None applies, since it gives no value."}}, "run_times": {"this_property": ["The learned potential PET-OMat, first guess at the structure, which DFT may not use (14 atoms): 8 s on 4 vCPUs (AMD EPYC).", "The learned potential PET-OMat, screening and relaxations of candidate slabs, 4 runs (at most 96 atoms): from 1.9 min (1 face) to 6.7 min (12 faces) on 16 vCPUs (AMD EPYC), summing to 14 min.", "r²SCAN+U single point, 20 runs (spin-polarised): from 16 s (28 atoms, 40 k-points) to 34 min (140 atoms, 9 k-points, cell with vacuum) on 16 vCPUs (AMD EPYC), summing to 2.1 h.", "r²SCAN+U single point, 3 runs (14 atoms, spin-polarised): from 21 s (80 k-points) to 25 s (96 k-points) on 4 vCPUs (AMD EPYC), summing to 70 s.", "r²SCAN+U single point (140 atoms, 49 k-points, spin-polarised, cell with vacuum): 41 min on 32 vCPUs (AMD EPYC).", "r²SCAN+U relaxation in a fixed cell, 12 runs (spin-polarised): from 69 s (14 atoms, 80 k-points, 6 steps) to 31 min (140 atoms, 9 k-points, cell with vacuum, 11 steps) on 16 vCPUs (AMD EPYC), summing to 84 min.", "r²SCAN+U relaxation in a fixed cell (70 atoms, 49 k-points, spin-polarised, cell with vacuum, 12 steps): 16 min on 32 vCPUs (AMD EPYC).", "r²SCAN+U single point, out of memory (70 atoms, 100 k-points, spin-polarised, cell with vacuum): 31 s on 32 vCPUs (AMD EPYC).", "r²SCAN+U single point with band energies (140 atoms, 16 k-points, bands at 20 k-points, spin-polarised, cell with vacuum): 10 min on 16 vCPUs (AMD EPYC).", "r²SCAN+U single point with band energies (14 atoms, 48 k-points, bands at 1 k-point, spin-polarised): 14 s on 4 vCPUs (AMD EPYC).", "HSE06 single point with band energies (14 atoms, 48 k-points, bands at 4 k-points, spin-polarised): 50 s on 16 vCPUs (AMD EPYC).", "Together these used 94 vCPU-hours.", "These runs were for 6 cuts of its faces together."]}}